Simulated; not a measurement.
{"formula": "GeTe", "space_group": "R-3m", "property": "vacancy", "of": {"defect": "Te vacancy", "charge": 0}, "method": {"name": "r²SCAN+rVV10 supercell, relaxed in a fixed cell", "program": "dft", "known_error": "In 25 pure metals the vacancy's energy was 0.3 eV from the measured one on average and up to 1.1 eV off; no alloy or metallic compound was checked, and of magnetic compounds only two oxides, whose O vacancies were 0.3 and 0.9 eV too high."}, "notes": ["It is in a supercell of 48 atoms that repeats every 11.7 Å.", "Its cell was run without spin, so no moment was looked for.", "In the compound the chemical potential of Te is at most its element's, and wherever it is lower, the vacancy costs less by as much.", "The values leave out spin–orbit coupling."], "structure": {"cell": {"a": 4.002, "c": 24.623}, "sites": [["Ge", "6c", 0, 0, 0.204], ["Te", "6c", 0, 0, 0.4024]], "relaxed_in": "r²SCAN+rVV10", "starting_structure": "a calculated one from the Alexandria database"}, "values": {"formation_energy_with_its_atom_put_in_its_element_eV": 2.13, "the_same_with_no_atom_moved_eV": 2.31, "element_as": "trigonal Te (space group P3_121)", "change_of_net_moment_muB": null}, "ground_state": {"method": "r²SCAN+rVV10", "program": "dft", "energy_above_hull_meV_per_atom": 0, "magnetic_order": "none"}, "notes_on_the_results": {"notes": ["Relaxing moves the nearest atoms: 3 Ge by between 0.15 Å inwards and 0.01 Å outwards.", "A learned potential (PET-OMat) gave DFT its first guess, and found no other low minimum by pushing the atoms around this vacancy."]}, "run_times": {"this_property": ["The learned potential PET-OMat, relaxations of a supercell with a vacancy (47 atoms, 1 defect position): 27 s on 16 vCPUs (Intel Xeon).", "r²SCAN+rVV10 relaxation in a fixed cell, 2 runs (16 k-points): 48 s (47 atoms, 6 steps) and 1.7 min (48 atoms, 5 steps) on 16 vCPUs.", "r²SCAN+rVV10 single point, 2 runs (4 atoms): 7 s (192 k-points) and 25 s (1,500 k-points) on 4 vCPUs (AMD EPYC).", "r²SCAN+rVV10 single point, 2 runs (47 atoms): 24 s (16 k-points) and 2.0 min (5×5×5 k-mesh) on 16 vCPUs (AMD EPYC).", "Together these used 87 vCPU-minutes.", "Its runs, timed or not, include those on the perfect crystal, but not any shared ones behind its element's energy."]}}